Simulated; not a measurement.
{"formula": "Pd3AuZn8", "space_group": "C2/m", "property": "Bader charges", "method": {"name": "r²SCAN, with Bader's analysis of the density", "program": "our DFT code", "known_error": "In our tests on over 100 crystals, our DFT code's and VASP's mean charges of an element differed by 0.01 e in the median, and by about 0.3 e at most, in perchlorates, where our DFT code's match a calculation with all the electrons."}, "notes": ["A Bader charge is not an oxidation state: in a salt it's usually smaller, and in an alloy it also counts how the atoms share the space.", "Our own script averages the atoms' charges, and gives any maximum of the density on a bond between two like atoms of a non-metal or metalloid to those atoms.", "Electrons between the atoms, as in an electride, count as an atom's unless the density has a maximum there.", "The values leave out spin–orbit coupling."], "values": {"mean_charges_e": {"Pd": -0.54, "Au": -0.74, "Zn": 0.29}, "mean_basin_volumes_Å3": {"Pd": 17.2, "Au": 19.9, "Zn": 12.4}}, "structure": {"cell": {"a": 5.51, "b": 8.389, "c": 7.396, "beta": 88.58}, "sites": [["Pd", "2a", 0, 0, 0], ["Pd", "4h", 0, 0.2452, 0.5], ["Au", "2b", 0, 0.5, 0], ["Zn", "4i", 0.1804, 0, 0.6691], ["Zn", "4i", 0.3165, 0, 0.3464], ["Zn", "8j", 0.2038, 0.2465, 0.171]], "relaxed_in": "r²SCAN", "starting_structure": "a calculated one from the Alexandria database"}, "ground_state": {"method": "r²SCAN", "program": "our DFT code", "energy_above_hull_meV_per_atom": 64, "magnetic_order": "none"}, "run_times": {"this_property": ["Our DFT code, r²SCAN single point with Bader charges (12 atoms, 540 k-points): 19 s on 16 vCPUs (AMD EPYC)."]}}